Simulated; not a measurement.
{"formula": "Na2MoO2F4", "space_group": "P2_1/c", "property": "relaxed structure and formation energy", "method": {"name": "r²SCAN", "program": "dft", "known_error": "On oxides and halides in our tests, it missed measured formation enthalpies by 0.07 eV per atom and volumes by 1% on average. Its competing phases and elements may have used any of our builds. Put on one zero, their energies agreed within 0.13 meV per atom in nine of ten, but about one magnetic run in fifty ended in another state."}, "notes": ["A learned potential took the relaxation's first steps, and DFT finished it. No distortion of lower symmetry was looked for, except any that an order of spins or orbitals brings, so the crystal may be unstable against one.", "The hull is built from a list of measured and predicted phases of these elements, in the same method. Most of those were relaxed by a learned potential and then loosely by DFT, which in a few left the potential's cell as it was.", "In our tests the cohesive energies of 22 transition metals missed by 0.4 eV per atom on average, and a compound carries its elements' errors in proportion.", "A label such as Na1 counts that element's sites, in the structure's order.", "The formation energy is relative to bcc Na, bcc Mo, O₂ molecules and F₂ molecules.", "In a wide-gap oxide of Ti, V, Nb, Ta, Mo or W, the gap in r²SCAN is typically 0 to 15% below the measured edge of absorption, by our tests."], "structure": {"cell": {"a": 5.483, "b": 5.68, "c": 16.327, "beta": 91.35}, "sites": [["Na", "4e", 0.2276, 0.2233, 0.119], ["Na", "4e", 0.2399, 0.7205, 0.7492], ["Mo", "4e", 0.2783, 0.2219, 0.3824], ["O", "4e", 0.1685, 0.2368, 0.4785], ["O", "4e", 0.4503, 0.6309, 0.6108], ["F", "4e", 0.0159, 0.5339, 0.1644], ["F", "4e", 0.0863, 0.0169, 0.8374], ["F", "4e", 0.3554, 0.172, 0.2563], ["F", "4e", 0.409, 0.5917, 0.8879]], "relaxed_in": "r²SCAN", "before_relaxation": {"source": "a calculated one from the Materials Cloud three-dimensional crystals database, as copied in the data set Massive Atomic Diversity", "space_group": "P2_1/c", "cell": {"a": 5.565, "b": 5.729, "c": 16.554, "beta": 91.72}, "sites": [["Na", "4e", 0.2229, 0.2296, 0.1169], ["Na", "4e", 0.243, 0.7173, 0.7485], ["Mo", "4e", 0.2812, 0.2277, 0.38], ["O", "4e", 0.1802, 0.2394, 0.4762], ["O", "4e", 0.4516, 0.6226, 0.6142], ["F", "4e", 0.0105, 0.54, 0.1642], ["F", "4e", 0.0878, 0.0131, 0.8378], ["F", "4e", 0.3498, 0.1797, 0.2559], ["F", "4e", 0.4147, 0.5816, 0.8851]]}}, "values": {"formation_energy_eV_per_atom": -2.738, "energy_above_hull_meV_per_atom": 0, "cohesive_energy_eV_per_atom": 4.63, "band_gap_eV": 4.0, "gap_is_direct": false, "least_direct_gap_eV": 4.01, "density_g_per_cm3": 3.27, "volume_Å3_per_atom": 14.12, "magnetic_order": "none", "dimensions_of_bonding": 3, "is_polar": false, "nearest_neighbours_Å": {"Mo–O": 1.7, "Mo–F": 1.92, "Na–F": 2.25}, "neighbours": {"Na1": "4 F at 2.25 to 2.35 Å and 2 O at 2.32 and 2.36 Å [NaF₄O₂ octahedron, angles 79 to 106°]", "Na2": "7 F at 2.30 to 2.53 Å and 1 O at 2.61 Å", "Mo": "2 O at 1.70 and 1.71 Å (104° apart) and 4 F at 1.92 to 2.13 Å [MoO₂F₄ octahedron, uneven bonds, angles 75 to 104°]", "O1": "1 Mo at 1.70 Å and 1 Na at 2.32 Å", "O2": "1 Mo at 1.71 Å and 2 Na at 2.36 and 2.61 Å", "F1, F2 and F3": "1 Mo at 1.95 to 2.13 Å and 3 Na at 2.25 to 2.53 Å", "F4": "1 Mo at 1.92 Å and 2 Na at 2.26 and 2.53 Å"}, "shortest_distances_of_other_pairs_Å": {"Na–Na": 3.3, "Na–Mo": 3.33}, "lowest_mixture_of_other_formulas": [{"formula": "Na3MoO3F3", "space_group": "R3", "share_of_atoms": 0.556, "formation_energy_eV_per_atom": -2.636, "structure_is_from": "the Materials Project"}, {"formula": "MoOF4", "space_group": "P2_1/c", "share_of_atoms": 0.333, "formation_energy_eV_per_atom": -2.621, "structure_is_from": "the Materials Project"}, {"formula": "NaF", "space_group": "Fm-3m", "share_of_atoms": 0.111, "formation_energy_eV_per_atom": -2.951, "structure_is_from": "the Materials Project"}], "energy_above_that_mixture_meV_per_atom": -72}, "notes_on_the_results": {"notes": ["Through its 2 O and 4 F, Na1 shares a face with 1 Na, edges with 2 Na, and corners with 1 Na (Na–F–Na 114°) and 6 Mo. Through its 1 O and 7 F, Na2 shares faces with 1 Na and 1 Mo, edges with 4 Na and 2 Mo, and corners with 3 Na and 1 Mo. Through its 2 O and 4 F, Mo shares a face with 1 Na, edges with 2 Na, and corners with 7 Na.", "Another structure of this formula, one built by analogy with a form of Na₂WO₂F₄, in space group Pbcn, lies 3 meV per atom above the crystal, which counts as a tie, and its volume is about 3% smaller.", "No moments survive from a start with parallel spins.", "The band gap is indirect, from the zone-boundary point k = (0.5, 0, 0) to a point near k = (0.49, 0.23, 0.01). At their nearest, the two edges' k-points lie 0.25 Å⁻¹ apart. The least direct gap lies at a point near k = (0.5, 0.07, 0). Here k is in the reciprocal axes of the conventional cell."]}, "run_times": {"relaxation_and_ground_state": ["The learned potential PET-MAD, first guess at the structure, which DFT may not use (36 atoms): 13 s on 4 vCPUs (AMD EPYC).", "r²SCAN single point, 2 runs (36 atoms): 9 s (18 k-points, spin-polarised) and 13 s (105 k-points) on 16 vCPUs (AMD EPYC).", "r²SCAN relaxation (36 atoms, 18 k-points, 6 steps): 14 s on 16 vCPUs (AMD EPYC).", "r²SCAN single point with band energies, 3 runs (36 atoms, 18 k-points): from 10 s (bands at 8 k-points) to 16 s (bands at 52 k-points) on 16 vCPUs (AMD EPYC), summing to 40 s.", "Together these used 21 vCPU-minutes."]}}